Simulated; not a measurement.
{"formula": "Mg2Zn2Sn", "space_group": "Cmmm", "property": "orbital make-up of the electronic states", "method": {"name": "r²SCAN, with Löwdin's projections of the states", "program": "our DFT code", "known_error": "In our tests on 61 crystals, our DFT code and VASP agreed within 0.05 eV on a centre and 1 point on a share nine times in ten, but another choice of orbitals often changes a share by 10 to 60% of itself, and typically moves a centre by 0.1 eV, or by 0.3 for an early metal's d and 0.7 for a metal's p."}, "notes": ["Our DFT code projects the states on free atoms' orbitals, made orthogonal by Löwdin's method, and our own script averages over energy, so counts and shares are approximate.", "A shell's centre is the mean energy of the middle 80% of its filled states, over all its element's atoms, and its marks are the means around their 10% and 90% points. Its count includes its share of the bonds, so a formally empty shell has one too.", "In our tests against measurement (in arXiv:1505.05245 and arXiv:2007.11150), r²SCAN put the d states of Zn and Cd 1.6 to 3.2 eV too high.", "Energies are from the Fermi level, and states are counted down to −17 eV. A shell may have gaps between its marks, so its centre is a mean and needn't be a level. Weight in a distant band can pull a mark far out, and the centre too.", "Densities of states are of both spins, and are converged to about 5%, except beside narrow peaks and in dips. Those at the Fermi level are averaged over about 0.1 eV, so beside a steep edge they take in its tail.", "These states are calculated without spin–orbit coupling, which would split Sn 5p.", "The remaining notes are on the crystal's structure and ground state.", "r²SCAN puts grey tin, the reference for Sn, about 0.1 eV per atom too far below white tin, the metal (against the real difference in Mehl et al., arXiv:2010.07168). So a metal's formation energy can be about 0.1 eV too high for each Sn atom, as our fit to measured intermetallics also finds, with a wide scatter. That changes its energy above the hull only where elemental Sn is a competing phase."], "caution": "Some of these results are doubtful; see the notes after them.", "values": {"filled_shells": {"Zn 3d": {"electrons_per_atom": 10.0, "centre_eV": -7.81, "lower_mark_eV": -8.2, "upper_mark_eV": -7.4}, "Sn 5s": {"electrons_per_atom": 1.8, "centre_eV": -7.49, "lower_mark_eV": -9.9, "upper_mark_eV": -2.6}, "Sn 5p": {"electrons_per_atom": 3.7, "centre_eV": -3.16, "lower_mark_eV": -6.7, "upper_mark_eV": -0.8}}, "states_at_the_fermi_level_per_eV_per_atom": 0.32, "mean_states_per_eV_per_atom_in_ranges_from_the_fermi_level": {"−1.5 to 0 eV": 0.32, "−0.3 to 0 eV": 0.32, "0 to 0.3 eV": 0.31, "0 to 1.5 eV": 0.34}, "shares_at_the_fermi_level_percent": {"Sn 5p": 24, "Sn 5s": 4, "Zn 3d": 1, "the rest": 72}, "states_at_the_fermi_level_per_eV_per_atom_of_its_element": {"Zn 3d": 0.006, "Sn 5s": 0.056, "Sn 5p": 0.38}}, "structure": {"cell": {"a": 4.318, "b": 13.642, "c": 3.284}, "sites": [["Mg", "4i", 0, 0.1232, 0], ["Zn", "4j", 0, 0.2951, 0.5], ["Sn", "2c", 0.5, 0, 0.5]], "relaxed_in": "r²SCAN", "starting_structure": "a calculated one from the Alexandria database"}, "ground_state": {"method": "r²SCAN", "program": "our DFT code", "energy_above_hull_meV_per_atom": 104, "magnetic_order": "none"}, "notes_on_the_results": {"notes": ["Within 1.5 eV of the Fermi level the density of states, per eV and atom and averaged over about 0.1 eV, is highest (0.37) at the upper end of that range. Within 1.5 eV of the Fermi level it is lowest (0.28) at −1.40 eV.", "The rest of the states lies in shells that aren't named, such as most elements' outer s, or in no orbital, as between the atoms. At the Fermi level it is so large that the named shells are a poor description. Most metals' empty p shells aren't projected on, so their neighbours' counts and shares take in part of that weight.", "The remaining notes are on the crystal's structure and ground state.", "The crystal's relaxation began in space group P2/m with 5 atoms in the primitive cell, and ended within 0.03 Å of the higher symmetry of space group Cmmm."]}, "run_times": {"this_property": ["Our DFT code, r²SCAN single point with density of states (5 atoms, 891 k-points, 5,120-point k-mesh for the density of states): 13 s on 16 vCPUs (AMD EPYC)."]}}